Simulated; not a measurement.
{"step": "CH3CH2OH* + F* → CH3CH2O* + HF*", "face": "Mo(110)", "about": "Part of a network of reactions for the thermal atomic layer deposition of Mo on itself. The slab was cut from the crystal at rev-vdW-DF2's lattice (a = 3.149 Å), and is 6.7 Å thick, with its lowest 50% of atoms held. In rev-vdW-DF2's tests of this slab with Cl, CO and an adatom, a finer k-mesh than the energies' moved an energy of adsorption by up to 0.03 eV (1.5%), a wider cell (where the site was the same) by 0.02 eV (0.8%), and more held layers by 0.02 eV (0.9%), where the percentages are of those energies' mean size. ", "method": "Plane-wave PAW DFT in our DFT code. rev-vdW-DF2 made the structures and vibrations, from starts that learned potentials proposed, and r²SCAN+rVV10, optB88-vdW and RPBE are single points on those structures. optB88-vdW is close kin to rev-vdW-DF2, so their agreement shows little, and RPBE has no dispersion, so it binds large fragments too weakly. A star marks what is adsorbed. Each fragment is alone in its cell on a clean face, where a film that grows is crowded and rough. Energies are electronic, with no zero-point energy unless they say so. The slab is Mo64, with its lowest 32 atoms held, in a cell of 1.12 nm² by 25 Å, with a dipole correction. Its k-mesh is 2×2 shifted for structures and 3×3 for energies, which are extrapolated from a Gaussian smearing of 0.2 eV. Each energy had a search for lower electronic states. rev-vdW-DF2's also tested for a magnet, and the other methods have spin only where it found one. Wavenumbers are with the slab held still, so by the reduced mass the stretch of a bond to one of its atoms is too low, by up to about half where that atom is much the lighter. Reactants and products are each at their lowest found, and apart, from runs that aren't among those timed here. Atoms count as bonded within 1.22 times the sum of their covalent radii plus 0.1 Å, and hollows of different stacking aren't told apart.", "search": "The learned potential PET-MAD began 18 scans and 40 guesses with the bonds half made, and refined the lowest, which it also tried at 24 other places. Another learned potential climbed from 32 copies of the lowest tops. DFT tried 3 of the lowest paths, and a lower one may exist. Moves between sites and conformers are taken to be faster than the step. One calculator jumped between all these structures, which is the likely cause of any warning on its trajectory's energy.", "known_errors": ["Against 15 barriers of small molecules on Ru, Rh, Ir and NiAl, derived from measurements (three are those of functionals that match molecular beams, one of them RPBE), the mean absolute error was 0.41 eV (46% of the mean size) in rev-vdW-DF2, 0.50 (55%) in r²SCAN+rVV10, 0.35 (39%) in optB88-vdW and 0.16 (18%) in RPBE. On average rev-vdW-DF2 put the 7 from the gas 0.56 eV (77%) too low, the 5 splittings on the surface 0.29 eV (31%) too low and the 3 recombinations 0.28 eV (22%) too high. In rev-vdW-DF2, 29 differences between them of over 0.2 eV (0.87 on average) were 58% off, and 86% had the right sign. So rev-vdW-DF2 missed our pass mark (0.2 eV and 25%, with differences under 50% off and 85% right in sign). RPBE met it. Trends between faces are barely tested. No measured case had a halogen, a precursor or a large ligand, or was on Mo or a silicide.", "A random 162 steps were searched again on PET-MAD alone, about three times as hard and from another seed. In rev-vdW-DF2 its top was over 0.1 eV lower (about 14% of a typical barrier) in 24, and that much higher in 11. Only 10 of the lower ones were converged saddles that lead to the products, and those were at most 0.5 eV lower.", "As a test of the program alone, VASP made r²SCAN+rVV10 single points on the same structures for 1099 steps of smaller fragments without spin. Its barriers differed from our DFT code's by a mean 0.004 eV (0.6% of their mean size), and by at most 0.03."], "outcome": "The top is a saddle that was converged on DFT's forces, with a negative curvature along its mode. DFT relaxations from its two sides gave the structures before and after it. Those could stop at 0.05 eV/Å, so either may be a shelf and no true minimum.", "top_above_the_reactants_eV": {"rev-vdW-DF2": 0.41, "r²SCAN+rVV10": 0.48, "optB88-vdW": 0.42, "RPBE": 0.43, "range": "0.07 eV, 16% of their mean size (0.07 eV without RPBE)"}, "reaction_energy_eV": {"rev-vdW-DF2": 0.07, "r²SCAN+rVV10": 0.16, "optB88-vdW": 0.11, "RPBE": 0.05, "range": "0.11 eV, of values near zero (0.09 eV without RPBE)", "signs": "agree"}, "rates": {"about": "By transition-state theory, at kT/h over the highest in free energy of the top and the two sides, with no tunnelling, diffusion or count of equivalent paths. Where two fragments meet, a constant is per site, and is to be multiplied by both coverages. The adsorbate's atoms vibrate harmonically on a rigid slab, with imaginary modes and those under 50 cm⁻¹ raised to that, which understates the entropy of what is loosely bound.", "°C": [200, 300, 400], "forward": {"rev-vdW-DF2_zero_point_change_to_the_top_eV": -0.06, "rev-vdW-DF2_prefactor_over_the_top_at_300_°C_per_s": "1.1e+13", "log10_rate_constant_per_s": {"rev-vdW-DF2": [9.3, 10.0, 10.5], "r²SCAN+rVV10": [8.5, 9.4, 9.9], "optB88-vdW": [9.2, 9.9, 10.4], "RPBE": [9.1, 9.8, 10.3], "range": [0.8, 0.6, 0.6], "range_without_RPBE": [0.8, 0.6, 0.6]}}, "backward": {"rev-vdW-DF2_zero_point_change_to_the_top_eV": 0.01, "rev-vdW-DF2_prefactor_over_the_top_at_300_°C_per_s": "1.7e+12", "log10_rate_constant_per_s": {"rev-vdW-DF2": [8.5, 9.1, 9.6], "r²SCAN+rVV10": [8.6, 9.2, 9.7], "optB88-vdW": [8.7, 9.3, 9.8], "RPBE": [8.1, 8.8, 9.3], "range": [0.6, 0.5, 0.5], "range_without_RPBE": [0.2, 0.2, 0.2]}}}, "in_rev-vdW-DF2": {"apart": {"CH3CH2OH*": "O to 2 Mo", "F*": "F to 3 Mo", "CH3CH2O*": "O to 3 Mo", "HF*": "F to 1 Mo"}, "along_the_path": {"before": {"eV_against_the_top_on_the_structures_mesh": -0.61, "parting_O8–H9_Å": 1.04, "forming_H9–F10_Å": 1.41, "bonded": "O to 2 Mo; F to 1 Mo"}, "top": {"eV_against_the_top_on_the_structures_mesh": 0.0, "parting_O8–H9_Å": 1.83, "forming_H9–F10_Å": 0.97, "bonded": "O to 3 Mo; F to 1 Mo"}, "after": {"eV_against_the_top_on_the_structures_mesh": -0.32, "parting_O8–H9_Å": 3.21, "forming_H9–F10_Å": 0.98, "bonded": "O to 3 Mo; F to 1 Mo"}}, "at_the_top": {"bonds_to_the_slab_Å": {"O8–Mo(s)": [2.14, 2.25, 2.52], "F10–Mo(s)": [2.48]}, "own_bonds_Å": {"C1–C5": 1.51, "C5–O8": 1.47}, "bader_charge_e": -0.72, "bader_charges_e": {"C1": 0.02, "C5": 0.42, "O8": -1.16, "F10": -0.75}, "work_function_eV": {"clean": 4.84, "with_it": 4.24}, "d_band_centre_of_the_bonded_atoms_when_clean_eV": -0.21, "largest_move_of_a_slab_atom_Å": 0.12, "wavenumbers_cm-1": "196i 55 63 87 91 135 158 211 258 262 413 507 720 780 826 973 1071 1124 1244 1328 1358 1421 1427 1462 2910 2918 2950 2990 3013 3254", "structure_Å": "C1 0.00 0.00 3.48; H2 0.27 0.23 4.52; H3 -0.53 -0.97 3.46; H4 0.93 -0.10 2.90; C5 -0.87 1.11 2.94; H6 -1.78 1.25 3.55; H7 -0.34 2.07 2.91; O8 -1.30 0.81 1.56; H9 -2.82 0.00 2.17; F10 -3.57 -0.55 2.43; Mo(s) -1.29 -0.84 0.02; Mo(s) -2.39 1.85 0.04; Mo(s) 0.45 1.74 0.01; Mo(s) -4.16 -0.79 0.03"}}, "notes_on_the_results": {"doubts": ["The minimum just before the top, with the reactants side by side, lies 0.16 eV below them apart, so the barrier from there is that much higher."]}, "run_times": ["a search for a fragment's poses with the learned potential PET-MAD (73 atoms): 307 s on 16 vCPUs (AMD EPYC).", "a search for a step's saddles with the learned potential PET-MAD (74 atoms): 1,125 s on 16 vCPUs (AMD EPYC).", "rev-vdW-DF2 search for a saddle and its ends in our DFT code, with the learned potential PET-MAD choosing the steps (74 atoms): 5,573 s on 16 vCPUs (AMD EPYC).", "rev-vdW-DF2 relaxation of a slab in our DFT code (64 atoms): 29 s on 16 vCPUs (AMD EPYC).", "rev-vdW-DF2 single point on a slab in our DFT code, with a search for lower electronic states, 3 runs (64 to 74 atoms): 20 to 412 s each on 16 vCPUs (AMD EPYC).", "r²SCAN+rVV10 single point on a slab in our DFT code, with a search for lower electronic states, 2 runs (64 to 74 atoms): 166 to 275 s each on 16 vCPUs (AMD EPYC).", "optB88-vdW single point on a slab in our DFT code, with a search for lower electronic states, 2 runs (64 to 74 atoms): 41 to 108 s each on 16 vCPUs (AMD EPYC).", "RPBE single point on a slab in our DFT code, with a search for lower electronic states, 2 runs (64 to 74 atoms): 45 to 60 s each on 16 vCPUs (AMD EPYC).", "searches for saddles and their ends with a learned potential, and not DFT (74 atoms): 44 s on one shared H100.", "rev-vdW-DF2 force constants of an adsorbate by finite differences in our DFT code, 2 runs (74 atoms): 681 to 684 s each on 16 vCPUs (AMD EPYC)."]}